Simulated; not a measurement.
{"formula": "Sc6NiP2", "space_group": "P-62m", "property": "relaxed structure and formation energy", "method": {"name": "r²SCAN", "program": "dft", "known_error": "On magnetic metals in our tests, it missed measured formation enthalpies by 0.08 eV per atom and volumes by 2% on average. Its competing phases and elements may have used any of our builds. Put on one zero, their energies agreed within 0.13 meV per atom in nine of ten, but about one magnetic run in fifty ended in another state."}, "notes": ["A learned potential took the relaxation's first steps, and DFT finished it. No distortion of lower symmetry was looked for, except any that an order of spins or orbitals brings, so the crystal may be unstable against one.", "The hull is built from a list of measured and predicted phases of these elements, in the same method. Most of those were relaxed by a learned potential and then loosely by DFT, which in a few left the potential's cell as it was.", "In our tests the cohesive energies of 22 transition metals missed by 0.4 eV per atom on average, and a compound carries its elements' errors in proportion.", "The states at the Fermi level are averaged over about 0.1 eV.", "A label such as Sc1 counts that element's sites, in the structure's order.", "The formation energy is relative to hcp Sc (ferromagnetic in r²SCAN, unlike the real metal; the moments lower that metal by about 40 meV per Sc atom), ferromagnetic fcc Ni and black P (measured enthalpies usually start from red P or else from white P, which lies higher).", "Our list of phases has no other structure of this formula, so none was compared.", "r²SCAN can give a metal moments that are too large, or that the real one lacks, and can choose the wrong order."], "values": {"formation_energy_eV_per_atom": -0.868, "energy_above_hull_meV_per_atom": 38, "cohesive_energy_eV_per_atom": 4.82, "band_gap_eV": 0.0, "states_at_fermi_level_per_eV_per_atom": 0.6, "unenhanced_sommerfeld_coefficient_mJ_per_K2_per_mol_of_atoms": 1.4, "density_g_per_cm3": 3.82, "volume_Å3_per_atom": 18.88, "magnetic_order": "ferromagnetic", "kind_of_order_is_decided_in_this_method": true, "net_moment_μB_per_formula_unit": 4.62, "dimensions_of_bonding": 3, "is_polar": false, "nearest_neighbours_Å": {"Sc–Ni": 2.6, "Sc–P": 2.76}, "neighbours": {"Sc1": "4 P at 2.88 Å, 1 Ni at 2.98 Å and 6 Sc (2 at 3.08 and 4 at 3.21 Å)", "Sc2": "2 Ni at 2.60 Å, 2 P at 2.76 Å and 8 Sc (2 at 3.08, 2 at 3.13 and 4 at 3.21 Å)", "Ni": "9 Sc (6 at 2.60 and 3 at 2.98 Å) [tricapped trigonal prism]", "P": "9 Sc (3 at 2.76 and 6 at 2.88 Å)"}, "shortest_distances_of_other_pairs_Å": {"Ni–Ni": 3.75}, "lowest_mixture_of_other_formulas": [{"formula": "Sc3P2", "space_group": "Pnma", "share_of_atoms": 0.556, "formation_energy_eV_per_atom": -1.425, "structure_is_from": "the Materials Project"}, {"formula": "Sc3Ni", "space_group": "Pnma", "share_of_atoms": 0.444, "formation_energy_eV_per_atom": -0.257, "structure_is_by_analogy": true}], "energy_above_that_mixture_meV_per_atom": 38}, "structure": {"cell": {"a": 7.233, "c": 3.749}, "sites": [["Sc", "3f", 0.4125, 0, 0], ["Sc", "3g", 0.7502, 0, 0.5], ["Ni", "1a", 0, 0, 0], ["P", "2d", "1/3", "2/3", 0.5]], "relaxed_in": "r²SCAN", "before_relaxation": {"source": "a guess, made by putting other elements into a structure that a learned potential had relaxed, and scaling its cell", "space_group": "P-62m", "cell": {"a": 7.169, "c": 3.819}, "sites": [["Sc", "3f", 0.4038, 0, 0], ["Sc", "3g", 0.7575, 0, 0.5], ["Ni", "1a", 0, 0, 0], ["P", "2d", "1/3", "2/3", 0.5]]}}, "notes_on_the_results": {"notes": ["Through its 4 P, Sc1 shares edges with 8 Sc, and corners with 16 Sc (Sc–P–Sc 69 to 139°). Through its 2 P, Sc2 shares edges with 2 Sc, and corners with 12 Sc (Sc–P–Sc 69 to 139°). That count leaves out Ni."]}, "run_times": {"relaxation_and_ground_state": ["The learned potential PET-OMat, first guess at the structure, which DFT may not use (9 atoms): 12 s on 4 vCPUs (AMD EPYC).", "r²SCAN single point, 9 runs (9 atoms): from 13 s (396 k-points, light settings) to 46 s (624 k-points, spin-polarised) on 4 vCPUs (AMD EPYC), summing to 4.3 min.", "r²SCAN single point, 7 runs (spin-polarised): from 13 s (9 atoms, 396 k-points, light settings) to 58 s (18 atoms, 312 k-points) on 16 vCPUs (AMD EPYC), summing to 3.1 min.", "r²SCAN relaxation, 2 runs (spin-polarised, 5 steps): 11 s (9 atoms, 270 k-points) and 43 s (18 atoms, 112 k-points) on 16 vCPUs (AMD EPYC).", "r²SCAN single point with band energies (9 atoms, 624 k-points, bands at 132 k-points, spin-polarised): 34 s on 16 vCPUs (AMD EPYC).", "Together these used 92 vCPU-minutes."]}}